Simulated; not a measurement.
{"formula": "SrCdGeSe4", "space_group": "Ama2", "property": "electric field gradients and quadrupole couplings", "method": {"name": "r²SCAN+rVV10", "program": "dft", "known_error": "In our tests on 74 crystals, 83 quadrupole couplings of various elements lay typically 10% from the measured ones, and within 25% four times in five, though small ones can be far off."}, "notes": ["The gradients are for atoms at rest. Vzz is the tensor's principal value of largest size. A coupling is the size of eQVzz/h, for the isotope's tabulated quadrupole moment Q (Stone, IAEA, INDC(NDS)-0833, 2021). A site's number counts its element's sites in the structure's order.", "The remaining notes are on the crystal's structure and ground state.", "The gap in r²SCAN+rVV10 is typically 20 to 30% too narrow, by our tests."], "caution": "Some of these results are doubtful; see the notes after them.", "structure": {"cell": {"a": 10.827, "b": 10.683, "c": 6.689}, "sites": [["Sr", "4a", 0, 0, 0], ["Cd", "4b", 0.25, 0.1656, 0.4368], ["Ge", "4b", 0.25, 0.2806, 0.9873], ["Se", "4b", 0.25, 0.0896, 0.8028], ["Se", "4b", 0.25, 0.4365, 0.7436], ["Se", "8c", 0.0754, 0.2698, 0.201]], "relaxed_in": "r²SCAN+rVV10", "starting_structure": "a guess, made by putting other elements into another crystal's structure, and relaxing or resizing it with learned potentials"}, "values": {"sites": {"Sr": {"Vzz_1e21_V_per_m2": -2.91, "asymmetry": 0.86, "isotope": "87Sr", "quadrupole_coupling_size_MHz": 21.4, "highest_NQR_line_MHz": 3.35}, "Cd": {"Vzz_1e21_V_per_m2": -9.55, "asymmetry": 0.39}, "Ge": {"Vzz_1e21_V_per_m2": -2.44, "asymmetry": 0.68, "Vzz_axis": "at 14° to its shortest bond (to Se)", "isotope": "73Ge", "quadrupole_coupling_size_MHz": 11.5, "highest_NQR_line_MHz": 1.85}, "Se1": {"Vzz_1e21_V_per_m2": 27.2, "asymmetry": 0.85}, "Se2": {"Vzz_1e21_V_per_m2": 32.3, "asymmetry": 0.35}, "Se3": {"Vzz_1e21_V_per_m2": 30.2, "asymmetry": 0.52}}}, "ground_state": {"method": "r²SCAN+rVV10", "program": "dft", "energy_above_hull_meV_per_atom": 0, "magnetic_order": "none"}, "notes_on_the_results": {"notes": ["By Löwdin's projections, Ge's p orbital along the axis of Vzz holds 0.78 electrons, and the two across it 0.75 each on average. These counts move charge from anions to cations, so they compare only between sites with like neighbours, and to about 0.03 electron. In our tests an imbalance of under 0.2 electron followed the gradient poorly.", "Where the asymmetry is near 1, Vzz's sign and axis say little."]}, "run_times": {"this_property": ["r²SCAN+rVV10 single point with electric field gradients (14 atoms, 108 k-points): 86 s on 4 vCPUs (Intel Xeon).", "r²SCAN+rVV10 single point (14 atoms, 108 k-points): 95 s on 4 vCPUs (Intel Xeon).", "Together these used 12 vCPU-minutes."]}}